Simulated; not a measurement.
{"material": "amorphous In₃SbTe₂", "nominal_atomic_percent": {"In": 50.0, "Sb": 16.67, "Te": 33.33}, "how_its_cells_were_made": "A learned potential (a NEP) cooled 6 melts of about 102 atoms (starting temperature 1200 K) at 0.7 to 2.1 K/ps, under 0.3 GPa, and another, PET-MAD, annealed them. VASP, in r²SCAN+rVV10 without spin, then relaxed each glass's atoms and volume at 0 K. The melts were cooled under a load, which was chosen to bring six trial glasses near their measured densities. So fast a quench leaves more disorder than a real glass has, and the composition may really crystallise or unmix.", "cell": "Number 4 of 6. One cell's values scatter about the glass's.", "atoms_in_the_cell": {"In": 51, "Sb": 17, "Te": 34}, "structure": {"method": "A learned potential's quench, last relaxed in r²SCAN+rVV10 by our DFT code.", "cubic_cell_side_angstrom": 14.824, "positions_angstrom": {"In": [[4.08, 9.56, 3.76], [11.64, 3.26, 10.33], [7.1, 3.38, 11.49], [12.79, 13.86, 1.44], [1.73, 14.03, 14.52], [3.13, 6.71, 4.29], [6.62, 10.53, 6.72], [10.7, 7.24, 0.48], [3.25, 13.85, 7.32], [4.86, 13.38, 2.87], [8.73, 8.1, 9.55], [9.32, 14.45, 10.44], [11.41, 6.87, 8.78], [14.33, 9.03, 9.04], [11.52, 3.02, 5.98], [13.86, 10.31, 3.77], [3.65, 12.73, 9.87], [0.35, 0.64, 9.92], [3.75, 2.22, 9.65], [0.72, 5.63, 0.06], [11.82, 13.52, 7.36], [3.18, 11.27, 12.24], [10.06, 9.7, 5.16], [5.57, 5.88, 9.21], [4.56, 7.95, 14.42], [5.86, 8.82, 10.09], [11.84, 8.18, 3.2], [9.41, 4.83, 2.64], [10.75, 10.84, 1.33], [11.1, 5.84, 11.65], [12.47, 10.2, 12.45], [7.57, 2.24, 7.63], [1.4, 6.08, 11.86], [8.46, 13.46, 4.78], [3.91, 7.18, 7.18], [10.41, 2.99, 0.36], [4.03, 2.29, 4.55], [7.1, 6.61, 14.12], [12.7, 14.61, 12.63], [8.0, 11.3, 1.24], [6.25, 5.75, 5.62], [13.68, 14.21, 5.38], [8.49, 1.78, 4.71], [4.67, 2.23, 0.26], [1.74, 2.81, 13.3], [10.44, 11.44, 10.82], [13.77, 6.29, 5.58], [0.56, 3.43, 2.18], [5.42, 5.74, 2.77], [1.08, 8.13, 5.93], [1.48, 3.82, 8.09]], "Sb": [[4.39, 12.33, 14.64], [1.12, 13.64, 3.67], [10.82, 1.01, 2.41], [2.74, 9.72, 1.16], [6.05, 14.58, 13.86], [8.1, 12.34, 12.37], [12.49, 8.67, 6.8], [10.27, 11.13, 7.88], [6.45, 11.74, 10.16], [7.93, 12.8, 7.9], [13.1, 1.87, 3.91], [13.08, 13.51, 10.0], [0.47, 11.68, 9.83], [6.47, 10.4, 13.87], [2.8, 11.91, 5.21], [0.37, 10.91, 6.29], [0.25, 11.92, 1.59]], "Te": [[2.63, 1.1, 2.13], [6.74, 10.99, 3.84], [7.72, 7.28, 2.16], [1.78, 4.11, 4.84], [12.61, 5.39, 3.19], [11.0, 12.94, 14.16], [6.62, 0.91, 10.2], [4.45, 4.56, 11.53], [4.94, 3.62, 7.15], [14.59, 3.23, 10.97], [12.25, 4.94, 14.22], [5.33, 14.79, 5.61], [6.29, 2.93, 2.88], [7.94, 8.0, 6.57], [12.89, 9.27, 0.3], [3.47, 8.45, 11.8], [10.45, 1.56, 12.4], [11.53, 12.2, 3.8], [2.61, 0.19, 11.68], [13.53, 7.6, 11.46], [10.63, 1.31, 8.19], [3.82, 5.17, 0.44], [1.09, 7.68, 2.29], [9.17, 4.7, 5.56], [9.36, 7.95, 12.73], [0.98, 0.79, 7.13], [8.31, 4.82, 9.39], [0.3, 11.56, 12.69], [13.16, 4.52, 7.73], [14.22, 1.11, 14.57], [7.6, 14.23, 1.42], [1.47, 6.83, 8.75], [7.71, 3.69, 14.23], [4.1, 9.97, 7.87]]}}, "density": {"method": "The volume that VASP's r²SCAN+rVV10 gave after the learned potential's quench.", "known_error": "It was about 4% under the measured density in 32 chalcogenide glasses and films.", "g_per_cm3": 6.25}, "thermal_conductivity": {"method": "Calculated by the harmonic theory of Allen and Feldman, in r²SCAN+rVV10 without spin, by our plane-wave PAW DFT code. That relaxed the cell's atoms again at its volume, to 0.003 eV/Å, and found its force constants by perturbation theory, at 300 eV and Γ. They were interpolated to 4×4×4 wavevectors. The long-ranged forces of the Born charges are left out in this cell, where the filled and empty levels at that k-point, which may be a defect's, lie within 0.5 eV, and the levels there are smeared by 0.05 eV. A mode's diffusivity sums its couplings to the others by the heat flux, and we gave that sum's delta function a Gaussian's standard deviation of 0.27 meV, which is four spacings of the lower half of the modes. The modes have Bose–Einstein statistics, and the structure is frozen at every temperature. Anharmonicity, the long free paths of sound waves, any electrons' heat and a film's interfaces are left out.", "known_error": "It usually reads low, and it failed its check on changes. For about 35 chalcogenide glasses and films at room temperature, it gave a median of about 0.75 of the measured value, and 0.6 to 1.15 for eight in ten. Most bulk selenides read about 0.7, as did Ge₂Sb₂Te₅, the best-measured film, while one laboratory's films and two Te-rich glasses mostly read high. It followed the changes among bulk Ge–Ga–Se glasses, but among like tellurides it did worse than assuming none. Other temperatures are unchecked, and many such glasses soften or crystallise below 600 K.", "at_300_k_w_per_m_k": 0.186, "along_x_y_and_z_at_300_k_w_per_m_k": [0.176, 0.179, 0.202], "by_temperature_w_per_m_k": {"100 K": 0.174, "150 K": 0.181, "200 K": 0.184, "250 K": 0.185, "300 K": 0.186, "400 K": 0.187, "500 K": 0.187, "600 K": 0.187}}, "notes_on_the_results": {"remarks": ["1 of the 6 melts showed Bragg peaks at first, and ended amorphous only when cooled again, faster."]}, "run_times": ["r²SCAN+rVV10 relaxation, perturbation theory and Allen–Feldman sums in our DFT code (102 atoms): 3,270 s on 16 vCPUs (AMD EPYC)."]}